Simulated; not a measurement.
{"formula": "FeAl4O7", "space_group": "Cmcm", "property": "band gap", "method": {"name": "HSE06, without phonons or spin–orbit coupling", "program": "dft", "known_error": "In our tests on 44 magnetic insulators of 3d metals, HSE06 missed the measured gap, mostly an edge of absorption, by 0.7 eV on average, and was usually too wide."}, "notes": ["Whether the gap is direct is judged in the zone of the magnetic cell, which is twice as large as the crystal's primitive cell and folds its bands.", "Excitations within a partly filled d shell can absorb light far below this gap.", "The remaining notes are on the crystal's structure and ground state.", "r²SCAN+U can choose the wrong magnetic order, or give one to a crystal that really has none."], "values": {"band_gap_eV": 3.14, "gap_type": "indirect, but nearly direct", "least_direct_gap_eV": 3.15, "sizes_of_the_largest_moments_within_atomic_spheres_μB": {"Fe": 3.46}}, "structure": {"cell": {"a": 12.672, "b": 7.267, "c": 5.954}, "sites": [["Fe", "4c", 0, 0.2601, 0.25], ["Al", "8e", 0.3076, 0, 0], ["Al", "8g", 0.1134, 0.8404, 0.25], ["O", "4c", 0, 0.975, 0.25], ["O", "8g", 0.2301, 0.9805, 0.25], ["O", "16h", 0.1155, 0.3013, 0.5116]], "relaxed_in": "r²SCAN+U (U = 2.5 eV on Fe)", "starting_structure": "a calculated one from the Alexandria database"}, "ground_state": {"method": "r²SCAN+U", "program": "dft", "energy_above_hull_meV_per_atom": 81, "band_gap_eV": 2.59, "magnetic_order": "antiferromagnetic"}, "run_times": {"this_property": ["HSE06 single point with band energies (48 atoms, 3×3×3 k-mesh, bands at 5 k-points, spin-polarised): 74 s on 32 vCPUs (AMD EPYC)."]}}